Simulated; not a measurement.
{"formula": "Li3NbO4", "space_group": "C2/m", "property": "electric field gradients and quadrupole couplings", "method": {"name": "r²SCAN", "program": "dft", "known_error": "In our tests on 74 crystals, 83 quadrupole couplings of various elements lay typically 10% from the measured ones, and within 25% four times in five, though small ones can be far off."}, "notes": ["The gradients are for atoms at rest. Vzz is the tensor's principal value of largest size. A coupling is the size of eQVzz/h, for the isotope's tabulated quadrupole moment Q (Stone, IAEA, INDC(NDS)-0833, 2021). A site's number counts its element's sites in the structure's order.", "The remaining notes are on the crystal's structure and ground state.", "The gap in r²SCAN is typically 20 to 30% too narrow, by our tests."], "caution": "Some of these results are doubtful; see the notes after them.", "structure": {"cell": {"a": 9.81, "b": 3.047, "c": 5.094, "beta": 102.53}, "sites": [["Li", "2a", 0, 0, 0], ["Li", "4i", 0.2489, 0, 0.7881], ["Nb", "2d", 0, 0.5, 0.5], ["O", "4i", 0.1124, 0, 0.3901], ["O", "4i", 0.3801, 0, 0.145]], "relaxed_in": "r²SCAN", "starting_structure": "a calculated one from the Open Quantum Materials Database"}, "values": {"sites": {"Li1": {"Vzz_1e21_V_per_m2": 0.03, "asymmetry": 0.08, "isotope": "7Li", "quadrupole_coupling_size_MHz": 0.029, "highest_NQR_line_MHz": 0.014}, "Li2": {"Vzz_1e21_V_per_m2": 0.084, "asymmetry": 0.94, "isotope": "7Li", "quadrupole_coupling_size_MHz": 0.081, "highest_NQR_line_MHz": 0.046}, "Nb": {"Vzz_1e21_V_per_m2": -18.1, "asymmetry": 0.39, "Vzz_axis": "towards a neighbouring O", "isotope": "93Nb", "quadrupole_coupling_size_MHz": 140, "highest_NQR_line_MHz": 23.0}, "O1": {"Vzz_1e21_V_per_m2": -3.46, "asymmetry": 0.02, "isotope": "17O", "quadrupole_coupling_size_MHz": 2.14, "highest_NQR_line_MHz": 0.643}, "O2": {"Vzz_1e21_V_per_m2": -2.26, "asymmetry": 0.4, "isotope": "17O", "quadrupole_coupling_size_MHz": 1.4, "highest_NQR_line_MHz": 0.408}}}, "ground_state": {"method": "r²SCAN", "program": "dft", "energy_above_hull_meV_per_atom": 62, "magnetic_order": "none"}, "notes_on_the_results": {"notes": ["By Löwdin's projections, Nb's d orbitals hold 3.15 electrons, and dxy + dx²−y² − (dxz + dyz)/2 − dz² is −0.16, with z along the axis of Vzz. These counts move charge from anions to cations, so they compare only between sites with like neighbours, and to about 0.03 electron. A positive imbalance makes Vzz more positive, but uneven p orbitals, which aren't counted, often outweigh it.", "Where the asymmetry is near 1, Vzz's sign and axis say little.", "The remaining notes are on the crystal's structure and ground state.", "The crystal lies 62 meV per atom above another structure of this formula, a measured one (COD 2009724) in space group I-43m."]}, "run_times": {"this_property": ["r²SCAN single point with electric field gradients (8 atoms, 560 k-points): 10 s on 4 vCPUs (AMD EPYC).", "r²SCAN single point (8 atoms, 560 k-points): 12 s on 4 vCPUs (AMD EPYC).", "Together these used 88 vCPU-seconds."]}}